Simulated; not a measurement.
{"formula": "Fr3VOF5", "space_group": "I4mm", "property": "effective masses", "method": {"name": "r²SCAN+U without spin–orbit coupling or phonons, as the bare bands' conductivity masses, averaged over each edge's carriers at 300 K", "program": "The DFT code and BoltzTraP2 26.3.1"}, "notes": ["A carrier's mass is the harmonic mean over directions.", "The distance to the next band is the least at one k-point, among the states within 0.1 eV of the edge.", "A density-of-states mass is that of one band with both spins which would hold as many carriers.", "The moments are held in their order, which a real crystal may have lost at 300 K. Another order, even of nearly the same energy, can halve or double a heavy mass.", "Values are capped at 50 mₑ. A heavier mass is only rough, and the interpolation's noise can make it far too light.", "These masses can depend strongly on the U, and with the same U two codes differed by a quarter in one of our tests. Real carriers in such a crystal may hop as small polarons, which are left out.", "Coordinates of k are in the reciprocal axes of the conventional cell.", "The remaining notes are on the crystal's structure and ground state.", "Nearly all the compounds of Fr from which the hull is built are copies of like elements' compounds, so a missing competing phase is likelier than usual.", "In our tests on five chlorides and bromides, the gap in r²SCAN with a U was up to 1.5 eV too narrow. We have tested no fluoride, whose gap may be several eV too narrow.", "r²SCAN+U can choose the wrong magnetic order, or give one to a crystal that really has none.", "A U can give moments to a compound with one d electron that really has none, as it does the metal SrVO₃, and VO₂, whose ions really pair."], "caution": "Some of these results are doubtful; see the notes after them.", "structure": {"cell": {"a": 6.798, "c": 9.547}, "sites": [["Fr", "2a", 0, 0, 0], ["Fr", "4b", 0, 0.5, 0.2475], ["V", "2a", 0, 0, 0.4897], ["O", "2a", 0, 0, 0.3173], ["F", "2a", 0, 0, 0.7019], ["F", "8c", 0.2008, 0.2008, 0.513]], "relaxed_in": "r²SCAN+U (U = 1 eV on V)", "starting_structure": "a guess, made by putting other elements into another crystal's structure, with its cell estimated from like compounds, by learned potentials and a fit to DFT's volumes"}, "values": {"electron_mass_mₑ": 5.8, "electron_masses_by_direction_mₑ": {"in the ab plane": 6.0, "along c": 5.4}, "electron_density_of_states_mass_mₑ": 4.2, "effective_density_of_conduction_states_at_300_K_per_cm3": 2.2e+20, "conduction_bottom_at": "zone-boundary point k = (0.5, 0.5, 0)", "distance_to_the_next_conduction_band_of_its_spin_eV": 0.02, "distance_to_the_conduction_bottom_of_the_other_spin_eV": 0.74, "hole_mass_mₑ": "over 50", "hole_masses_by_direction_mₑ": {"in the ab plane": "over 50", "along c": "over 50"}, "hole_density_of_states_mass_mₑ": 21, "effective_density_of_valence_states_at_300_K_per_cm3": 2.5e+21, "valence_top_at": "zone-boundary point k = (0.5, 0.5, 0.5)", "distance_to_the_next_valence_band_of_its_spin_eV": 2.25, "distance_to_the_valence_top_of_the_other_spin_eV": 2.36}, "ground_state": {"method": "r²SCAN+U", "program": "dft", "energy_above_hull_meV_per_atom": 0, "magnetic_order": "ferromagnetic", "kind_of_order_is_decided_in_this_method": false}, "notes_on_the_results": {"notes": ["The valence band comes within 0.02 eV of its top at the zone-boundary point k = (0.5, 0.5, 0) too.", "Holes, whose edge lies at the zone-boundary point k = (0.5, 0.5, 0.5): 56 mₑ in the ab plane and 130 along c, with a harmonic mean of 69. Their band comes within 0.02 eV of that edge at the zone-boundary point k = (0.5, 0.5, 0), where the gap counts as direct. Their density-of-states mass, that of one band with both spins which would hold as many carriers as all their valleys do, is 21.3 mₑ. At the edge's own wavevector, the next band of its spin lies 2.46 eV lower. Among the states within 0.1 eV of the edge, that vertical distance falls to about 2.25 eV. The other spin's edge lies about 2.36 eV lower.", "The gap of these bands, 2.30 eV, is well under HSE06's, 4.11, but HSE06 can overstate the gaps of such compounds, so either may be the nearer.", "The remaining notes are on the crystal's structure and ground state.", "The magnetic order is undecided, since the lowest states are too close to rank with confidence.", "The gap depends on the order: in r²SCAN+U and on the same k-points, another state, with opposed spins and no net moment, has a gap that is 0.07 eV wider."], "on_the_method": {"known_error": "We have no test on magnets or on bands as narrow as its electrons' and holes', whose masses depend strongly on the functional and the U, and whose real carriers often hop as small polarons."}}, "run_times": {"this_property": ["r²SCAN+U single point with band energies, 4 runs (10 atoms, 6×6×6 k-mesh, spin-polarised): from 32 s (bands at 30 k-points) to 2.3 min (bands at 320 k-points) on 16 vCPUs (Intel Xeon), summing to 5.4 min.", "r²SCAN+U single point with band energies, 2 runs (10 atoms, 6×6×6 k-mesh, spin-polarised): 1.7 min (bands at 1 k-point) and 1.9 min (bands at 11 k-points) on 4 vCPUs (Intel Xeon).", "BoltzTraP2, band interpolation and Boltzmann transport (10 atoms, 3 bands, 94 irreducible k-points): 4 s on 4 vCPUs (AMD EPYC).", "Together these used 1.7 vCPU-hours."]}}